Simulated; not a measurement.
{"formula": "La2Au3ZnSi4", "space_group": "P-4m2", "property": "Bader charges", "method": {"name": "r²SCAN, with Bader's analysis of the density", "program": "our DFT code", "known_error": "In our tests on over 100 crystals, our DFT code's and VASP's mean charges of an element differed by 0.01 e in the median, and by about 0.3 e at most, in perchlorates, where our DFT code's match a calculation with all the electrons."}, "notes": ["Sites are numbered by element in the order of the structure's list, and are given only where an element's atoms differ by 0.05 e or more.", "A Bader charge is not an oxidation state: in a salt it's usually smaller, and in an alloy it also counts how the atoms share the space.", "Our own script averages the atoms' charges, and gives any maximum of the density on a bond between two like atoms of a non-metal or metalloid to those atoms.", "Electrons between the atoms, as in an electride, count as an atom's unless the density has a maximum there.", "The values leave out spin–orbit coupling."], "structure": {"cell": {"a": 4.374, "c": 10.181}, "sites": [["La", "2g", 0, 0.5, 0.2496], ["Au", "1a", 0, 0, 0], ["Au", "2g", 0, 0.5, 0.6237], ["Zn", "1b", 0.5, 0.5, 0], ["Si", "1c", 0.5, 0.5, 0.5], ["Si", "1d", 0, 0, 0.5], ["Si", "2g", 0, 0.5, 0.8679]], "relaxed_in": "r²SCAN", "starting_structure": "a calculated one from the Alexandria database"}, "values": {"mean_charges_e": {"La": 1.6, "Au": -1.33, "Zn": 0.08, "Si": 0.17}, "charges_of_unlike_sites_e": {"Au1": -1.13, "Au2": -1.42, "Si1": 0.42, "Si2": 0.43, "Si3": -0.08}, "mean_basin_volumes_Å3": {"La": 21.5, "Au": 23.9, "Zn": 15.2, "Si": 16.2}}, "ground_state": {"method": "r²SCAN", "program": "our DFT code", "energy_above_hull_meV_per_atom": 15, "magnetic_order": "none"}, "run_times": {"this_property": ["Our DFT code, r²SCAN single point with Bader charges (10 atoms, 432 k-points): 30 s on 4 vCPUs (AMD EPYC)."]}}